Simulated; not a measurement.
{"formula": "VRu2Zn", "space_group": "Fm-3m", "property": "orbital make-up of the electronic states", "method": {"name": "r²SCAN, with Löwdin's projections of the states", "program": "our DFT code", "known_error": "In our tests on 61 crystals, our DFT code and VASP agreed within 0.05 eV on a centre and 1 point on a share nine times in ten, but another choice of orbitals often changes a share by 10 to 60% of itself, and typically moves a centre by 0.1 eV, or by 0.3 for an early metal's d and 0.7 for a metal's p."}, "notes": ["Our DFT code projects the states on free atoms' orbitals, made orthogonal by Löwdin's method, and our own script averages over energy, so counts and shares are approximate.", "A shell's centre is the mean energy of the middle 80% of its filled states, over all its element's atoms, and its marks are the means around their 10% and 90% points. Its count includes its share of the bonds, so a formally empty shell has one too.", "In our tests against measurement (in arXiv:1505.05245 and arXiv:2007.11150), r²SCAN put the d states of Zn and Cd 1.6 to 3.2 eV too high.", "Energies are from the Fermi level, and states are counted down to −12 eV, or −17 for V 3d and Zn 3d. A shell may have gaps between its marks, so its centre is a mean and needn't be a level. Weight in a distant band can pull a mark far out, and the centre too.", "Densities of states are of both spins, and are converged to about 5%, except beside narrow peaks and in dips. Those at the Fermi level are averaged over about 0.1 eV, so beside a steep edge they take in its tail.", "The rest of the states lies in shells that aren't named, such as most elements' outer s, or in no orbital, as between the atoms. Most metals' empty p shells aren't projected on, so their neighbours' counts and shares take in part of that weight."], "structure": {"cell": {"a": 5.962}, "sites": [["V", "4a", 0, 0, 0], ["Ru", "8c", 0.25, 0.25, 0.25], ["Zn", "4b", 0.5, 0.5, 0.5]], "relaxed_in": "r²SCAN", "starting_structure": "a calculated one from the Alexandria database"}, "values": {"filled_shells": {"V 3d": {"electrons_per_atom": 3.8, "centre_eV": -2.21, "lower_mark_eV": -4.3, "upper_mark_eV": -0.5}, "Ru 4d": {"electrons_per_atom": 7.5, "centre_eV": -2.34, "lower_mark_eV": -4.8, "upper_mark_eV": -0.5}, "Zn 3d": {"electrons_per_atom": 9.9, "centre_eV": -6.87, "lower_mark_eV": -7.0, "upper_mark_eV": -5.9}}, "states_at_the_fermi_level_per_eV_per_atom": 0.84, "mean_states_per_eV_per_atom_in_ranges_from_the_fermi_level": {"−1.5 to 0 eV": 1.18, "−0.3 to 0 eV": 1.16, "0 to 0.3 eV": 0.56, "0 to 1.5 eV": 0.5}, "shares_at_the_fermi_level_percent": {"Ru 4d": 72, "V 3d": 14, "Zn 3d": 1, "the rest": 13}, "states_at_the_fermi_level_per_eV_per_atom_of_its_element": {"V 3d": 0.46, "Ru 4d": 1.2, "Zn 3d": 0.047}}, "ground_state": {"method": "r²SCAN", "program": "our DFT code", "energy_above_hull_meV_per_atom": 20, "magnetic_order": "none"}, "notes_on_the_results": {"notes": ["Within 1.5 eV of the Fermi level the density of states, per eV and atom and averaged over about 0.1 eV, is highest (2.69) at the upper end of that range. Within 1.5 eV of the Fermi level it is lowest (0.10) at +0.70 eV."]}, "run_times": {"this_property": ["Our DFT code, r²SCAN single point with density of states (4 atoms, 10×10×10 k-mesh, 19×19×19 k-mesh for the density of states): 13 s on 4 vCPUs (Intel Xeon)."]}}